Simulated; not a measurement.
{"material": "amorphous SiO₂/largely crystalline HfO₂ with an oxide layer of 50% Ca and 50% Pb", "family": "dipole layers between amorphous silica and largely crystalline hafnia", "design": {"dopant": "Ca", "codopant": "Pb", "share": 50}, "added_cations_1e14_per_cm2": {"Ca": 3.63, "Pb": 3.63}, "method": "Learned potentials made this structure. NEP89 quenched the two films, and PET-MAD relaxed them, and then, with every mass set to 25 u, melted the middle of the stack at 5000 K, held it at 3200 K for 4.5 ps, cooled it to 1400 K in 9 ps and then to 100 K, and relaxed it. r²SCAN at 500 eV (PAW, Γ point, dipole correction) then relaxed it for up to 12 steps, towards 0.12 eV/Å. Atoms tagged 0 stayed where the potentials put them, and those tagged 2 moved as one body. The undoped stacks' and crystalline oxides' values were calculated beforehand in the DFT code, with the same PAW files. A threshold shift is the vacuum step of a blank, which is the same stack with a layer of HfO₂, less this stack's.", "check_against_measurements": "This method missed its check: for six elements, differences between mean shifts were 0.32 V off, where 0.25 was allowed and predicting no change gives 0.44. That supports a large change's direction, and not its size. The other quantities are unchecked. No measured shift was compared for Ca. No measured shift was compared for Pb.", "limits": "There is no silicon channel, gate metal or fixed charge, and the layer was put at the interface by hand. The potentials have no explicit long-range electrostatics. PET-MAD's energies favour large dipoles more than r²SCAN's do, so it probably exaggerates differences between layers. The slab's free faces can set its gap. The melt's height is fixed by an assumed volume for each oxide, which the added thickness mostly repeats.", "note": "This is one small glass. Its step scatters from glass to glass by 0.6 to 1.2 V, depending on the layer, so only the mean of many is a prediction. A state's shares are as the DFT code divides it among the atoms, and another division would give other shares.", "zero_of_the_shifts": "The blank only adds HfO₂ to HfO₂, which should shift nothing, yet its vacuum step lies 0.26 ± 0.05 V from that of the stack with no layer, for an unknown cause. So the zero of these shifts is unsure by about that much, and those from the blank were mostly more negative than the measured ones.", "threshold_shift_of_all_cells_V": {"mean": -0.841, "standard_error": 0.073, "cells": 128, "mean_from_the_stack_with_no_layer": -0.576}, "r2SCAN": {"vacuum_step_hafnia_less_silica_eV": -0.541, "slab_gap_eV": 3.0, "highest_filled_state_shares": {"O": 0.67, "Si": 0.01, "Hf": 0.01, "Pb": 0.3, "Ca": 0.01}, "lowest_empty_state_shares": {"O": 0.38, "Si": 0.01, "Hf": 0.08, "Pb": 0.5, "Ca": 0.04}, "threshold_shift_V": -0.825, "largest_force_left_eV_per_angstrom": 0.438, "dopants": {"Ca": {"effective_coordination_number": 5.13, "oxygen_bond_angstrom": 2.36, "share_of_its_oxygens_on_Si": 0.24, "share_of_its_oxygens_on_Hf": 0.71}, "Pb": {"effective_coordination_number": 2.98, "oxygen_bond_angstrom": 2.248, "share_of_its_oxygens_on_Si": 0.18, "share_of_its_oxygens_on_Hf": 0.73}}, "Si_O_Si_bridges": 46, "oxygens_on_one_Si": 4, "O_O_bonds": 0}, "structure_from_the_learned_potentials": {"cell_angstrom": [10.5, 10.5, 29.0], "elements": "O O O O O Si Si O Si Si Si Si O O O O O O Si O O O Si O Si Si O Si Si O O O O O O Si O O O O Si O O O O Si Si Si O O O Si Si Si O O O O O O O Si O O O Si O O Si Si O O Hf O O O Hf Hf O O O O Hf O O Hf O O Hf O Hf O O O Hf O O O O O Hf Hf O O O O O O O Hf O O O O O O O Hf Hf Hf Hf O O O O O Hf O O Hf Hf O O Hf Hf O O Hf Hf O Hf Hf O O Pb O O Ca O Pb O Pb Ca O O O O Ca Ca Pb", "tags": "0001110111010010110000111011001110100011000101001010110000100111100011111221121121211121112222111222211222222112111211222111222222121121121112211111111111111111", "positions_angstrom": [[0.65, 7.372, 8.576], [7.923, 1.244, 8.804], [8.606, 9.774, 5.791], [1.675, 2.958, 13.289], [3.133, 10.491, 10.614], [7.942, 6.543, 9.929], [7.054, 9.508, 6.234], [6.6, 6.285, 10.887], [8.185, 2.804, 9.186], [5.352, 5.464, 11.602], [3.577, 5.791, 7.166], [3.7, 9.633, 13.512], [9.646, 9.429, 8.099], [1.666, 3.479, 5.239], [8.867, 7.896, 10.113], [0.365, 2.667, 7.337], [1.284, 4.513, 10.305], [2.464, 6.745, 11.017], [6.63, 6.561, 6.969], [2.725, 1.775, 6.861], [2.504, 6.864, 6.567], [7.392, 6.573, 8.414], [1.366, 1.35, 13.096], [0.296, 0.869, 14.193], [6.333, 2.736, 11.719], [6.426, 0.661, 8.542], [5.645, 0.224, 9.876], [10.193, 4.326, 10.651], [10.016, 9.482, 6.531], [9.395, 3.806, 5.467], [9.612, 2.972, 9.968], [9.081, 5.409, 10.169], [4.834, 9.886, 12.365], [0.58, 0.2, 6.348], [4.876, 1.958, 11.545], [1.262, 1.297, 7.351], [8.175, 3.65, 7.78], [7.003, 2.709, 5.54], [6.961, 3.159, 10.236], [4.147, 4.847, 10.67], [0.353, 3.848, 6.191], [1.536, 0.612, 8.779], [5.041, 6.431, 7.258], [1.005, 1.101, 11.521], [3.737, 4.37, 6.42], [2.889, 6.765, 12.587], [5.783, 1.675, 5.85], [3.136, 2.977, 5.855], [10.178, 4.367, 12.278], [4.432, 2.27, 5.122], [2.69, 0.445, 13.491], [7.929, 3.869, 6.193], [2.67, 5.367, 10.155], [1.552, 0.14, 10.319], [6.676, 9.743, 7.807], [6.801, 7.912, 6.064], [5.627, 1.62, 7.484], [6.175, 0.134, 5.408], [4.498, 6.372, 12.691], [0.434, 5.36, 6.807], [0.163, 8.031, 6.114], [10.177, 8.485, 9.31], [0.614, 9.304, 10.362], [5.949, 4.195, 12.422], [2.799, 8.255, 13.218], [0.928, 6.899, 7.02], [2.892, 5.455, 8.598], [7.207, 5.324, 6.082], [4.621, 0.412, 11.102], [0.815, 4.345, 13.441], [1.912, 5.626, 13.3], [0.064, 4.432, 14.876], [7.097, 7.822, 18.556], [1.603, 0.163, 21.865], [10.348, 8.269, 23.875], [8.662, 3.883, 17.702], [8.882, 5.202, 16.245], [3.351, 1.58, 22.348], [1.445, 8.976, 18.818], [6.921, 4.092, 19.706], [6.852, 0.21, 23.82], [5.137, 1.452, 18.225], [10.349, 6.828, 22.351], [0.375, 9.235, 16.42], [1.614, 3.986, 17.925], [8.726, 5.168, 19.731], [5.099, 7.943, 22.061], [4.421, 9.464, 17.988], [1.756, 0.154, 19.805], [3.415, 9.362, 20.319], [5.1, 9.416, 23.45], [8.611, 5.415, 21.865], [3.35, 0.211, 23.821], [8.597, 7.941, 22.063], [3.38, 2.701, 18.178], [3.364, 1.432, 20.171], [8.551, 6.407, 18.023], [6.846, 8.269, 23.878], [5.1, 2.694, 22.058], [6.851, 5.459, 23.82], [5.1, 4.166, 23.448], [1.558, 5.194, 19.7], [7.106, 5.494, 15.516], [10.353, 5.46, 23.825], [3.35, 5.461, 23.823], [3.351, 8.271, 23.876], [8.611, 0.163, 21.865], [1.602, 5.413, 21.866], [10.352, 0.209, 23.823], [0.008, 7.902, 17.84], [10.374, 6.573, 20.097], [8.6, 2.692, 22.063], [3.388, 6.574, 20.266], [10.351, 0.944, 20.131], [10.36, 4.018, 19.902], [1.599, 7.941, 22.064], [8.045, 0.042, 15.038], [3.321, 8.015, 18.845], [3.348, 6.831, 22.35], [6.848, 6.83, 22.351], [1.6, 9.416, 23.45], [6.932, 6.567, 20.204], [6.81, 1.377, 20.208], [1.836, 1.228, 18.088], [5.105, 0.167, 21.865], [10.352, 3.019, 23.872], [8.6, 9.415, 23.45], [6.848, 3.02, 23.874], [1.603, 2.692, 22.061], [1.602, 4.165, 23.45], [8.436, 0.098, 19.748], [3.352, 3.019, 23.875], [6.652, 2.311, 16.199], [5.132, 5.213, 19.638], [6.849, 1.582, 22.349], [8.956, 8.89, 18.758], [8.369, 1.247, 18.157], [8.603, 4.165, 23.45], [5.006, 0.081, 19.717], [6.674, 9.389, 19.715], [6.845, 2.626, 18.223], [10.351, 1.578, 22.348], [5.101, 5.416, 21.864], [3.38, 4.127, 19.77], [1.942, 5.368, 16.206], [6.837, 8.356, 16.65], [1.839, 6.642, 18.146], [6.07, 10.494, 16.202], [3.397, 2.489, 16.196], [9.687, 9.275, 14.488], [4.252, 9.598, 15.008], [5.428, 7.033, 15.789], [10.375, 2.446, 18.274], [10.417, 6.504, 16.336], [7.277, 1.915, 12.672], [5.125, 6.823, 18.296], [5.102, 4.046, 17.849], [5.178, 3.668, 15.494], [2.266, 0.332, 16.028], [8.412, 2.105, 14.59]]}, "structure_after_r2SCAN": {"cell_angstrom": [10.5, 10.5, 29.0], "elements": "O O O O O Si Si O Si Si Si Si O O O O O O Si O O O Si O Si Si O Si Si O O O O O O Si O O O O Si O O O O Si Si Si O O O Si Si Si O O O O O O O Si O O O Si O O Si Si O O Hf O O O Hf Hf O O O O Hf O O Hf O O Hf O Hf O O O Hf O O O O O Hf Hf O O O O O O O Hf O O O O O O O Hf Hf Hf Hf O O O O O Hf O O Hf Hf O O Hf Hf O O Hf Hf O Hf Hf O O Pb O O Ca O Pb O Pb Ca O O O O Ca Ca Pb", "tags": "0001110111010010110000111011001110100011000101001010110000100111100011111221121121211121112222111222211222222112111211222111222222121121121112211111111111111111", "positions_angstrom": [[0.65, 7.372, 8.576], [7.923, 1.244, 8.804], [8.606, 9.774, 5.791], [1.934, 3.028, 13.061], [3.199, 10.404, 10.556], [7.967, 6.579, 9.917], [7.054, 9.508, 6.234], [6.634, 6.365, 10.865], [8.191, 2.805, 9.206], [5.358, 5.591, 11.545], [3.577, 5.791, 7.166], [3.932, 9.693, 13.459], [9.646, 9.429, 8.099], [1.666, 3.479, 5.239], [8.886, 7.922, 10.101], [0.365, 2.667, 7.337], [1.294, 4.597, 10.278], [2.511, 6.892, 10.922], [6.63, 6.561, 6.969], [2.725, 1.775, 6.861], [2.504, 6.864, 6.567], [7.392, 6.573, 8.414], [1.67, 1.403, 13.029], [0.76, 0.867, 14.225], [6.221, 2.807, 11.755], [6.426, 0.661, 8.542], [5.69, 0.224, 9.871], [10.217, 4.373, 10.649], [10.016, 9.482, 6.531], [9.395, 3.806, 5.467], [9.625, 3.007, 9.977], [9.081, 5.432, 10.173], [5.034, 9.868, 12.27], [0.58, 0.2, 6.348], [4.819, 1.997, 11.427], [1.262, 1.297, 7.351], [8.175, 3.65, 7.78], [7.003, 2.709, 5.54], [7.003, 3.13, 10.315], [4.152, 4.943, 10.651], [0.353, 3.848, 6.191], [1.536, 0.612, 8.779], [5.041, 6.431, 7.258], [1.136, 1.095, 11.506], [3.737, 4.37, 6.42], [2.967, 6.934, 12.489], [5.783, 1.675, 5.85], [3.136, 2.977, 5.855], [10.298, 4.431, 12.271], [4.432, 2.27, 5.122], [3.067, 0.591, 13.312], [7.929, 3.869, 6.193], [2.672, 5.456, 10.15], [1.616, 0.113, 10.308], [6.676, 9.743, 7.807], [6.801, 7.912, 6.064], [5.627, 1.62, 7.484], [6.175, 0.134, 5.408], [4.57, 6.574, 12.583], [0.434, 5.36, 6.807], [0.163, 8.031, 6.114], [10.198, 8.497, 9.31], [0.645, 9.303, 10.354], [5.899, 4.318, 12.377], [2.895, 8.408, 13.154], [0.928, 6.899, 7.02], [2.892, 5.455, 8.598], [7.207, 5.324, 6.082], [4.651, 0.412, 11.071], [1.064, 4.384, 13.311], [2.045, 5.729, 13.141], [0.48, 4.37, 14.802], [7.933, 8.141, 18.234], [2.628, 0.405, 21.508], [11.372, 8.51, 23.518], [9.557, 4.094, 17.497], [9.682, 5.408, 16.053], [4.375, 1.821, 21.991], [2.552, 9.246, 18.179], [7.919, 4.276, 19.461], [7.877, 0.452, 23.462], [6.094, 1.514, 17.815], [11.373, 7.07, 21.994], [0.839, 9.291, 16.155], [2.602, 4.167, 17.623], [9.644, 5.389, 19.399], [6.124, 8.184, 21.704], [5.954, 9.368, 17.803], [2.786, 0.345, 19.422], [4.428, 9.569, 19.835], [6.125, 9.658, 23.093], [9.636, 5.656, 21.508], [4.375, 0.452, 23.464], [9.622, 8.182, 21.706], [4.392, 2.898, 17.787], [4.375, 1.616, 19.816], [9.436, 6.651, 17.749], [7.871, 8.51, 23.521], [6.124, 2.936, 21.701], [7.876, 5.701, 23.463], [6.125, 4.407, 23.091], [2.57, 5.399, 19.354], [7.931, 5.542, 15.183], [11.378, 5.701, 23.468], [4.375, 5.703, 23.466], [4.376, 8.512, 23.518], [9.636, 0.404, 21.508], [2.627, 5.655, 21.509], [11.377, 0.45, 23.466], [0.935, 7.976, 17.634], [11.426, 6.861, 19.686], [9.625, 2.933, 21.706], [4.415, 6.828, 19.897], [11.394, 1.15, 19.783], [11.338, 4.299, 19.585], [2.624, 8.183, 21.707], [8.377, 0.045, 14.519], [4.389, 8.161, 18.431], [4.373, 7.072, 21.993], [7.872, 7.072, 21.994], [2.625, 9.657, 23.093], [7.888, 6.809, 19.845], [7.803, 1.607, 19.828], [2.807, 1.448, 17.737], [6.13, 0.409, 21.508], [11.377, 3.26, 23.515], [9.625, 9.656, 23.093], [7.873, 3.262, 23.517], [2.628, 2.933, 21.704], [2.627, 4.406, 23.093], [9.483, 0.291, 19.409], [4.377, 3.261, 23.518], [7.679, 2.448, 15.904], [6.15, 5.364, 19.308], [7.874, 1.823, 21.992], [9.91, 9.058, 18.503], [9.415, 1.433, 17.824], [9.628, 4.407, 23.092], [6.087, 0.264, 19.406], [7.763, 9.6, 19.605], [7.824, 2.772, 17.91], [11.376, 1.82, 21.991], [6.126, 5.657, 21.507], [4.372, 4.342, 19.432], [2.875, 5.478, 15.873], [7.967, 8.426, 16.203], [2.912, 6.803, 17.776], [6.606, 10.669, 15.848], [4.378, 2.862, 15.842], [9.924, 9.096, 14.435], [4.476, 9.665, 14.956], [6.422, 7.126, 15.461], [11.345, 2.706, 17.978], [11.368, 6.549, 16.146], [6.916, 2.125, 12.985], [6.115, 6.86, 17.863], [6.162, 4.128, 17.605], [6.208, 3.707, 14.914], [2.475, 0.266, 15.844], [8.964, 2.039, 14.052]]}, "run_times": ["melt and quench of 2 cells with the learned potential PET-MAD, 64 runs (160 atoms): 2,418 to 5,605 s each on 4 vCPUs (AMD EPYC, Intel Xeon).", "r²SCAN relaxation, 128 runs (160 atoms): 101 to 1,026 s each on 16 vCPUs (AMD EPYC, Intel Xeon).", "HSE06 single point, 4 runs (160 atoms): 413 to 654 s each on 16 vCPUs (AMD EPYC)."]}